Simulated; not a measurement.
{"fragment": "H2", "formula": "H2", "covered_by": "CH3*, 9 in the cell, or 8.9 a nm²", "face": "RhAl(110)", "about": "Part of a network of reactions for the thermal atomic layer deposition of RhAl on itself. The slab was cut from the crystal at rev-vdW-DF2's lattice (a = 2.990 Å), and is 6.4 Å thick, with its lowest 50% of atoms held and Al and Rh outermost. In rev-vdW-DF2 it had the lowest surface energy of 8 endings of 5 low-index faces that aren't polar, each in its smallest cell, at chemical potentials midway between those of the film's equilibria with its two neighbouring solids. In rev-vdW-DF2's tests of this slab with Cl, CO and an adatom, a finer k-mesh than the energies' moved an energy of adsorption by up to 0.04 eV (2.3%), a wider cell (where the site was the same) by 0.009 eV (0.5%), and more held layers by 0.06 eV (3.7%), where the percentages are of those energies' mean size.", "method": "Plane-wave PAW DFT in our DFT code. rev-vdW-DF2 made the structures and vibrations, from starts that learned potentials proposed, and r²SCAN+rVV10, optB88-vdW and RPBE are single points on those structures. optB88-vdW is close kin to rev-vdW-DF2, so their agreement shows little. RPBE has no dispersion, so it binds large fragments too weakly, to the slab and to each other. A star marks what is adsorbed. Energies are electronic, with no zero-point energy unless they say so. PET-MAD ran with D3 dispersion. The slab is Al32Rh32, with its lowest 32 atoms held, in a cell of 1.01 nm² by 25 Å, with a dipole correction. Its k-mesh is 2×2 shifted for structures and 3×3 for energies, which are extrapolated from a Gaussian smearing of 0.2 eV. Each energy had a search for lower electronic states. rev-vdW-DF2's also tested for a magnet, and the other methods have spin only where it found one. In a bond or a structure the slab's atoms are marked (s) and the layer's (l), and z is from the slab's highest atom under the layer alone. Atoms count as bonded within 1.22 times the sum of their covalent radii plus 0.1 Å, and hollows of different stacking aren't told apart. Wavenumbers are with the slab held still, so by the reduced mass the stretch of a bond to one of its atoms is too low, by up to about half where that atom is much the lighter. The layer is held still too, so the stretch of a heavy atom's bond to one of its light atoms can be several times too low. The layer's copies are spectators, and whatever the equation names is added to them. Every structure has that same count, which stay whole on the slab but are arranged anew, and its energy is taken against the layer alone, as its own search arranged it, which needn't be the lowest way. What is added can squeeze the spectators into the rest of a small cell, which can cost more than on a wide face at this coverage. Only a metal atom that is added, bare or in a complex, may bond to spectators, and not if one of its ligands is their like. Any other bond to one counts as another species, and so as another step. Whether such a layer would form, or last at a process's temperature, isn't tested here.", "the_layer_alone_in_rev-vdW-DF2": {"copies_by_their_bonds": {"C to 1 Rh": 5, "C to 1 Al and 1 Rh": 3, "C to 1 Al and 1 Rh; H to 1 Al": 1}}, "known_errors": ["Against 9 binding energies of H, O and small molecules on Ru, Rh and Ir, derived from measurements, the mean absolute error was 0.33 eV (29% of the mean size) in rev-vdW-DF2, 0.49 (43%) in r²SCAN+rVV10, 0.33 (29%) in optB88-vdW and 0.29 (25%) in RPBE. In rev-vdW-DF2, all of them were too strong. RPBE's error is mostly that of NH₃ and two alkanes, which it binds too weakly or not at all. In rev-vdW-DF2, 7 differences between them of over 0.2 eV (0.61 on average) were 25% off, and 100% had the right sign. So rev-vdW-DF2 missed our pass mark (0.2 eV and 25%, with differences under 50% off and 85% right in sign). Trends between faces are barely tested. No measured case had a halogen, a precursor or a large ligand, or was on Mo or a compound.", "That check is of clean faces. Among spectators only two values were checked, water's binding among O on Ru and CO's barrier to burning among O on Rh (with 0.44 of a layer, against the measured 0.5), and the mean absolute error was 0.18 eV (20% of the mean size) in rev-vdW-DF2, 0.33 (37%) in r²SCAN+rVV10, 0.18 (21%) in optB88-vdW and 0.27 (30%) in RPBE. These are too few for a pass.", "A lower arrangement may exist. A fragment that is no step's reactant has seldom had such a start.", "Of 161 random states and tops on covered faces, a search twice as long from another seed found one lower by over 0.1 eV for 29 (18%), by 1.12 eV at most, and only a higher one for 25. It found one for 1 of the 2 that had none.", "In 14 random cases with no spin in the narrower cells, VASP's r²SCAN+rVV10 gave the saddles' heights over their two ends within 0.008 eV of this program's on average (1.0% of their mean size), and 0.04 eV at worst."], "search": "The learned potential PET-MAD relaxed 56 starts, and then 64 changes to the lowest. The starts brought the free molecule down onto the layer or into a hole in it, or took its poses from the clean face, so a lower form may lie behind a barrier. Some were set aside, as it broke up (1 start). Another learned potential relaxed the lowest again. DFT relaxed 5 of the proposed structures.", "reaction": "H2(g) → H2*", "its_energy_eV": {"covered": {"rev-vdW-DF2": -0.06, "r²SCAN+rVV10": -0.05, "optB88-vdW": -0.08, "RPBE": 0.02, "range": "0.10 eV, of values near zero (0.03 eV without RPBE)", "signs": "too near zero to tell"}, "clean": {"rev-vdW-DF2": -0.52, "r²SCAN+rVV10": -0.71, "optB88-vdW": -0.41, "RPBE": -0.3}}, "rise_from_the_clean_face_eV": {"rev-vdW-DF2": 0.45, "r²SCAN+rVV10": 0.66, "optB88-vdW": 0.33, "RPBE": 0.32, "range": "0.34 eV, 77% of their mean size (0.33 eV without RPBE)", "signs": "agree"}, "entrance": {"about": "A rough estimate of what it costs to get through the layer. PET-MAD pressed the molecule through the layer onto the slab and lifted it off in several ways, and DFT relaxed only the highest point of the lowest one or two, with the height of its centre held and springs that keep its bonds from stretching far, which can raise it. A point whose layer then moved by over 0.8 Å is passed over, so the easiest way in may be lower. It lay 2.1 Å from the slab. That is no saddle, it includes any rearranging of the layer, and the factor has no entropy.", "above_the_free_molecule_eV": {"rev-vdW-DF2": 0.41, "r²SCAN+rVV10": 0.28, "optB88-vdW": 0.46, "RPBE": 0.7, "range": "0.42 eV, 91% of their mean size (0.18 eV without RPBE)", "signs": "agree"}, "°C": [200, 300, 400], "log10_Boltzmann_factor": {"rev-vdW-DF2": [-4.4, -3.6, -3.1], "r²SCAN+rVV10": [-3.0, -2.5, -2.1], "optB88-vdW": [-4.9, -4.1, -3.5], "RPBE": [-7.4, -6.1, -5.2], "range": [4.4, 3.6, 3.1], "range_without_RPBE": [1.9, 1.6, 1.4]}}, "in_rev-vdW-DF2": {"bonded": "it lies clear of the slab", "bonded_on_the_clean_face": "H to 1 Rh (×2)", "bonds_to_the_slab_Å": "none, and the nearest contact is 4.73 Å", "own_bonds_Å": {"H1–H2": 0.75}, "bader_charge_e": -0.0, "bader_charges_e": {"H1": -0.0, "H2": -0.0}, "work_function_eV": {"the_layer_alone": 4.3, "with_it": 4.3}, "wavenumbers_cm-1": "68 101 113 149 169 4276", "to_the_nearest_spectators_Å": ["H1–H(l) 2.72", "H2–H(l) 2.80", "H1–H(l) 2.85"], "structure_Å": "H1 0.00 0.00 4.45; H2 0.53 -0.53 4.41; H(l) -0.27 0.85 1.87; H(l) 1.11 -1.98 2.09; H(l) -1.72 -0.70 2.28"}, "notes": ["H2* is bound differently on the clean face (H to 1 Rh (×2)), so the two faces' values are of unlike states."], "doubts": ["Some of these results are doubtful; see the notes after them."], "notes_on_the_results": {"doubts": ["On PET-MAD 6 of 40 starts of H2* on the clean face broke up, so it may split as it lands. Its state is only the lowest that stayed whole."]}, "run_times": ["a search for a fragment's layers with the learned potential PET-MAD (120 atoms): 3,419 s on 16 vCPUs (AMD EPYC).", "anneals by molecular dynamics, and relaxations with a learned potential, and not DFT (100 atoms): 86 s on one shared H100.", "relaxations with a learned potential, and not DFT, 2 runs (100 to 102 atoms): 2 s each on one shared H100.", "rev-vdW-DF2 relaxation of a slab in our DFT code, 9 runs (100 to 102 atoms): 51 to 169 s each on 16 vCPUs (AMD EPYC, Intel Xeon).", "rev-vdW-DF2 single point on a slab in our DFT code, with a search for lower electronic states, 6 runs (100 to 102 atoms): 35 to 293 s each on 16 vCPUs (AMD EPYC, Intel Xeon).", "a search for a fragment's poses with the learned potential PET-MAD (66 atoms): 281 s on 16 vCPUs (Intel Xeon).", "a search for a fragment's poses among spectators with the learned potential PET-MAD (102 atoms): 636 s on 16 vCPUs (Intel Xeon).", "r²SCAN+rVV10 single point on a slab in our DFT code, with a search for lower electronic states, 4 runs (100 to 102 atoms): 85 to 128 s each on 16 vCPUs (AMD EPYC).", "optB88-vdW single point on a slab in our DFT code, with a search for lower electronic states, 4 runs (100 to 102 atoms): 32 to 58 s each on 16 vCPUs (AMD EPYC, Intel Xeon).", "RPBE single point on a slab in our DFT code, with a search for lower electronic states, 4 runs (100 to 102 atoms): 28 to 74 s each on 16 vCPUs (AMD EPYC, Intel Xeon).", "rev-vdW-DF2 force constants of an adsorbate by finite differences in our DFT code (102 atoms): 291 s on 16 vCPUs (Intel Xeon).", "rev-vdW-DF2 relaxation with a molecule's height held in our DFT code, with the learned potential PET-MAD choosing the steps, 2 runs (102 atoms): 87 to 201 s each on 16 vCPUs (Intel Xeon)."]}